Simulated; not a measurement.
{"formula": "K2PaNpSe4", "space_group": "P2/m", "property": "plasma frequency and Fermi velocity", "method": {"name": "r²SCAN+rVV10", "program": "The DFT code and BoltzTraP2 26.3.1", "known_error": "In our tests on 28 metals, its plasma frequencies missed the measured ones by 13% in the median and were mostly too high, most of all in the magnets Fe and FeSn, at 1.7 and 2.6 times the measured."}, "notes": ["BoltzTraP2 interpolated the bands from 666 irreducible k-points. The sums over the Fermi surface are at 300 K, without spin–orbit coupling. The plasma frequency is Drude's, unscreened. All electrons are taken to have one mean free path λ, which isn't calculated. Correlations that make electrons heavier are left out.", "In reality an actinide's 5f bands are much changed by spin–orbit coupling and by correlation, which are left out, so these figures are only a rough guide wherever those bands reach the Fermi level.", "These are the figures of the magnetic order that is given, and can change much with that order.", "The remaining notes are on the crystal's structure and ground state.", "Few compounds of Pa have been made, so a missing competing phase is likelier than usual.", "A partly filled 5f shell has several states in r²SCAN, and a calculation can end in one that is up to 0.1 eV per atom above the lowest, with another gap and another ranking of the magnetic orders.", "The ground state's moments on protactinium and neptunium are the spins alone, without the orbital moments that spin–orbit coupling brings. The real moments on protactinium and neptunium, and their order, may be quite different, or they may vanish.", "r²SCAN puts the filled 5f levels of protactinium and neptunium too high and the empty ones too low, which can close a gap, and then makes its magnetic order unreliable.", "r²SCAN+rVV10 can give a metal moments that are too large, or that the real one lacks, and can choose the wrong order."], "structure": {"cell": {"a": 7.361, "b": 4.19, "c": 8.021, "beta": 107.27}, "sites": [["K", "1a", 0, 0, 0], ["K", "1e", 0.5, 0.5, 0], ["Pa", "1f", 0, 0.5, 0.5], ["Np", "1g", 0.5, 0, 0.5], ["Se", "2m", 0.2362, 0, 0.7149], ["Se", "2n", 0.2561, 0.5, 0.285]], "relaxed_in": "r²SCAN+rVV10", "starting_structure": "a calculated one from the Alexandria database"}, "values": {"plasma_frequency_eV": 1.0, "rms_fermi_velocity_1e5_m_per_s": 1.93, "resistivity_times_mean_free_path_1e-16_ohm_m2": 101, "lowest_plasma_frequency_eV": 0.68, "highest_plasma_frequency_eV": 1.28, "resistivity_times_mean_free_path_along_best_axis_1e-16_ohm_m2": 67.0, "resistivity_times_mean_free_path_along_worst_axis_1e-16_ohm_m2": 218, "spin_polarisation_of_current_percent": 100}, "ground_state": {"method": "r²SCAN+rVV10", "program": "dft", "energy_above_hull_meV_per_atom": 19, "magnetic_order": "ferromagnetic"}, "notes_on_the_results": {"notes": ["The plasma frequency is 1.28 eV at 8° from a, 0.94 along b and 0.68 at 8° from the normal to the ab plane, with a root mean square of 1.00.", "The resistivity times λ is 67.0 × 10⁻¹⁶ Ω m² at 5° from a, 97.0 along b and 218 at 5° from the normal to the ab plane, with a harmonic mean of 101.", "The mean plasma frequency is 1.00 eV for the majority spin and 0.01 eV for the minority spin, which add in squares. In these sums the two spins have 0.30 and 0.00 states per eV and atom. With one relaxation time, the current's spin polarisation is 100%, in favour of the majority spin.", "The remaining notes are on the crystal's structure and ground state.", "Spin–orbit coupling takes the ground state's density of states at the Fermi level from 0.32 to 0.45 per eV per atom."]}, "run_times": {"this_property": ["r²SCAN+rVV10 single point with band energies, 5 runs (8 atoms, 384 k-points, spin-polarised): from 1.7 min (bands at 95 k-points) to 4.7 min (bands at 666 k-points) on 16 vCPUs (Intel Xeon), summing to 18 min.", "BoltzTraP2, band interpolation and Boltzmann transport, 3 runs (8 atoms, 7 bands): from 3 s (95 irreducible k-points) to 4 s (666 irreducible k-points) on 4 vCPUs (Intel Xeon), summing to 10 s.", "Together these used 4.8 vCPU-hours."]}}